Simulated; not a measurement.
{"formula": "Ti12In3Sn", "space_group": "Pmmm", "property": "relaxed structure and formation energy", "method": {"name": "r²SCAN", "program": "dft", "known_error": "On alloys and other crystals with few anions or none in our tests, it missed measured formation enthalpies by 0.05 eV per atom and volumes by 1.5% on average. Its competing phases and elements may have used any of our builds. Put on one zero, their energies agreed within 0.13 meV per atom in nine of ten, but about one magnetic run in fifty ended in another state."}, "notes": ["A learned potential took the relaxation's first steps, and DFT finished it. No distortion of lower symmetry was looked for, except any that an order of spins or orbitals brings, so the crystal may be unstable against one.", "The hull is built from a list of measured and predicted phases of these elements, in the same method. Most of those were relaxed by a learned potential and then loosely by DFT, which in a few left the potential's cell as it was.", "In our tests the cohesive energies of 22 transition metals missed by 0.4 eV per atom on average, and a compound carries its elements' errors in proportion.", "The states at the Fermi level are averaged over about 0.1 eV.", "A label such as Ti1 counts that element's sites, in the structure's order.", "Our list of phases has no other structure of this formula, so none was compared.", "r²SCAN puts grey tin, the reference for Sn, about 0.1 eV per atom too far below white tin, the metal (against the real difference in Mehl et al., arXiv:2010.07168). So a metal's formation energy can be about 0.1 eV too high for each Sn atom, as our fit to measured intermetallics also finds, with a wide scatter. That changes its energy above the hull only where elemental Sn is a competing phase.", "r²SCAN can give a metal moments that are too large, or that the real one lacks, and can choose the wrong order."], "caution": "Some of these results are doubtful; see the notes after them.", "structure": {"cell": {"a": 5.28, "b": 5.276, "c": 10.556}, "sites": [["Ti", "2i", 0.2497, 0, 0], ["Ti", "2j", 0.2502, 0, 0.5], ["Ti", "2r", 0, 0.5, 0.1248], ["Ti", "2r", 0, 0.5, 0.3752], ["Ti", "4v", 0.5, 0.25, 0.2501], ["In", "1f", 0.5, 0.5, 0], ["In", "2q", 0, 0, 0.2504], ["Sn", "1h", 0.5, 0.5, 0.5]], "relaxed_in": "r²SCAN", "before_relaxation": {"source": "a calculated one from the Alexandria database", "space_group": "Pmmm", "cell": {"a": 5.244, "b": 5.245, "c": 10.467}, "sites": [["Ti", "2i", 0.25, 0, 0], ["Ti", "2j", 0.2498, 0, 0.5], ["Ti", "2r", 0, 0.5, 0.1242], ["Ti", "2r", 0, 0.5, 0.374], ["Ti", "4v", 0.5, 0.2496, 0.2507], ["In", "1f", 0.5, 0.5, 0], ["In", "2q", 0, 0, 0.2502], ["Sn", "1h", 0.5, 0.5, 0.5]]}}, "values": {"formation_energy_eV_per_atom": -0.22, "energy_above_hull_meV_per_atom": 14, "cohesive_energy_eV_per_atom": 4.39, "band_gap_eV": 0.0, "states_at_fermi_level_per_eV_per_atom": 0.92, "unenhanced_sommerfeld_coefficient_mJ_per_K2_per_mol_of_atoms": 2.17, "density_g_per_cm3": 5.86, "volume_Å3_per_atom": 18.38, "magnetic_order": "ferromagnetic", "kind_of_order_is_decided_in_this_method": false, "net_moment_μB_per_formula_unit": 13.87, "dimensions_of_bonding": 3, "is_polar": false, "nearest_neighbours_Å": {"Ti–Ti": 2.63, "Ti–In": 2.95, "Ti–Sn": 2.95}, "neighbours": {"Ti1 and Ti3": "10 Ti (2 at 2.64 and 8 at 3.23 Å) and 4 In at 2.95 Å", "Ti2 and Ti4": "10 Ti (2 at 2.63 to 2.64 and 8 at 3.23 Å), 2 In at 2.95 Å and 2 Sn at 2.95 Å", "Ti5": "10 Ti (2 at 2.64 and 8 at 3.23 Å), 1 Sn at 2.95 Å and 3 In at 2.95 Å", "In1 and In2": "12 Ti at 2.95 Å [icosahedron]", "Sn": "12 Ti at 2.95 Å [icosahedron]"}, "lowest_mixture_of_other_formulas": [{"formula": "Ti3In", "space_group": "I4/mmm", "share_of_atoms": 0.75, "formation_energy_eV_per_atom": -0.197, "structure_is_from": "the Materials Project"}, {"formula": "Ti3Sn", "space_group": "Pm-3n", "share_of_atoms": 0.25, "formation_energy_eV_per_atom": -0.344, "structure_is_by_analogy": true}], "energy_above_that_mixture_meV_per_atom": 14}, "notes_on_the_results": {"notes": ["The formation energy is relative to ω-Ti (lower in r²SCAN than its usual form), tetragonal In and grey Sn.", "The magnetic order is undecided, since the lowest states are too close to rank with confidence.", "Its bands and formation energy have no values with spin–orbit coupling, since the further runs for that didn't find the crystal's magnetic state again. Those runs have no gap, with the coupling or without it."]}, "run_times": {"relaxation_and_ground_state": ["The learned potential PET-MAD, first guess at the structure, which DFT may not use (16 atoms): 13 s on 4 vCPUs (AMD EPYC).", "r²SCAN single point, 2 runs (16 atoms): 19 s (36 k-points, spin-polarised) and 21 s (144 k-points, light settings) on 4 vCPUs (AMD EPYC).", "r²SCAN single point, 48 runs (spin-polarised): from 13 s (16 atoms, 144 k-points, light settings) to 1.7 min (32 atoms, 72 k-points, light settings) on 16 vCPUs (AMD EPYC), summing to 32 min.", "r²SCAN relaxation (16 atoms, 144 k-points, spin-polarised, 6 steps): 4.2 min on 16 vCPUs (AMD EPYC).", "r²SCAN relaxation, 6 runs (spin-polarised): from 25 s (16 atoms, 144 k-points, 5 steps) to 3.4 min (32 atoms, 72 k-points, 5 steps) on 16 vCPUs (AMD EPYC), summing to 9.0 min.", "r²SCAN single point, 5 runs (16 atoms, spin-polarised): from 44 s to 5.4 min (both of those: 144 k-points, light settings) on 16 vCPUs (AMD EPYC), summing to 11 min.", "r²SCAN single point with band energies (16 atoms, 300 k-points, bands at 162 k-points, spin-polarised): 2.2 min on 16 vCPUs (AMD EPYC).", "r²SCAN single point with band energies (16 atoms, 300 k-points, bands at 162 k-points, spin-polarised): 49 s on 16 vCPUs (AMD EPYC).", "r²SCAN single point with density of states (16 atoms, 64 k-points, 512-point k-mesh for the density of states, spin-polarised): 6.1 min on 16 vCPUs (AMD EPYC).", "r²SCAN+SOC single point with density of states (16 atoms, 64 k-points, 512-point k-mesh for the density of states): 3.6 min on 16 vCPUs (AMD EPYC).", "Together these used 18 vCPU-hours."]}}